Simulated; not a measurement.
{"formula": "Cs2BeHfSe4", "space_group": "Fddd", "property": "Bader charges", "method": {"name": "r²SCAN+rVV10, with Bader's analysis of the density", "program": "our DFT code", "known_error": "In our tests on over 100 crystals, our DFT code's and VASP's mean charges of an element differed by 0.01 e in the median, and by about 0.3 e at most, in perchlorates, where our DFT code's match a calculation with all the electrons."}, "notes": ["A Bader charge is not an oxidation state: in a salt it's usually smaller, and in an alloy it also counts how the atoms share the space.", "Our own script averages the atoms' charges, and gives any maximum of the density on a bond between two like atoms of a non-metal or metalloid to those atoms.", "The values leave out spin–orbit coupling.", "The remaining notes are on the crystal's structure and ground state.", "The gap in r²SCAN+rVV10 is typically 20 to 30% too narrow, by our tests."], "structure": {"origin_choice": 2, "cell": {"a": 5.88, "b": 14.335, "c": 25.603}, "sites": [["Cs", "16g", 0.125, 0.125, 0.4481], ["Be", "8a", 0.125, 0.125, 0.125], ["Hf", "8b", 0.125, 0.125, 0.625], ["Se", "32h", 0.1007, 0.2819, 0.3229]], "relaxed_in": "r²SCAN+rVV10", "starting_structure": "a calculated one from the Alexandria database"}, "values": {"mean_charges_e": {"Cs": 0.82, "Be": 1.61, "Hf": 1.92, "Se": -1.29}, "mean_basin_volumes_Å3": {"Cs": 40.4, "Be": 2.6, "Hf": 15.6, "Se": 42.6}}, "ground_state": {"method": "r²SCAN+rVV10", "program": "our DFT code", "energy_above_hull_meV_per_atom": 53, "magnetic_order": "none"}, "run_times": {"this_property": ["Our DFT code, r²SCAN+rVV10 single point with Bader charges (16 atoms, 80 k-points): 24 s on 16 vCPUs (Intel Xeon)."]}}